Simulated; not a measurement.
{"formula": "CoTaTe2", "space_group": "P3m1", "property": "spin–orbit splittings at the band edges", "method": {"name": "r²SCAN with spin–orbit coupling", "program": "dft", "known_error": "In our tests on 11 semiconductors with no atom heavier than tellurium, r²SCAN's split-off energies were typically 5% under the measured ones (in Carrier and Wei, arXiv:cond-mat/0403409), while its gaps are usually too narrow, and its spin splittings have had only one test against measurement (Sakano et al., arXiv:1205.3005)."}, "notes": ["The bands, and so the gap, were made self-consistent with spin–orbit coupling, with no atom moved.", "Coordinates of k are in the reciprocal axes of the conventional cell.", "The remaining notes are on the crystal's structure and ground state.", "Without spin–orbit coupling, a narrow gap in r²SCAN+rVV10 of a compound of Sb, Te, Hg or Tl can be too wide as well as too narrow.", "With spin–orbit coupling a gap in r²SCAN+rVV10 is usually too narrow, so it needn't be nearer the real one than the gap without."], "structure": {"cell": {"a": 3.975, "c": 6.916}, "sites": [["Co", "1a", 0, 0, 0], ["Ta", "1b", "1/3", "2/3", 0.1212], ["Te", "1a", 0, 0, 0.364], ["Te", "1c", "2/3", "1/3", 0.831]], "relaxed_in": "r²SCAN+rVV10", "starting_structure": "a calculated one from the Alexandria database"}, "values": {"r²SCAN_gap_without_the_coupling_eV": 0.53, "r²SCAN_gap_with_the_coupling_eV": 0.4, "valence_top_at": "near k = (0.04, 0.04, 0)", "conduction_bottom_at": "near k = (0, 0.22, 0.38)", "valence_spin_splitting_meV": 100, "valence_spin_splitting_coefficient_α_eV_Å": "under 0.05", "conduction_spin_splitting_meV": 150}, "ground_state": {"method": "r²SCAN+rVV10", "program": "dft", "energy_above_hull_meV_per_atom": 0, "magnetic_order": "none"}, "notes_on_the_results": {"notes": ["Without the coupling, neither edge is a threefold level that lies clear of the other bands, so no split-off energy is given.", "Spins at the valence edge: the band's two branches lie 102 meV apart. The edge lies 0.132 Å⁻¹ from Γ, where time reversal makes them meet, and 49 meV higher than the band there. Near Γ they have no splitting that is linear in k, or one with a coefficient under 0.05 eV Å. The fit gives about 0.044, which is too small to be resolved here.", "Spins at the conduction edge: the band's two branches lie 145 meV apart. The edge is a valley away from the k-points at which time reversal makes them meet, so it has no linear coefficient. Of such points the band comes nearest to the edge at L, 147 meV higher, near which its branches part by 2αk, with α of 0.63 eV Å along [0 1 0], 0.12 along [2 1 −1], and next to nothing at right angles to both."]}, "run_times": {"this_property": ["r²SCAN single point, 2 runs (4 atoms): 5 s (144 k-points) and 8 s (450 k-points) on 4 vCPUs (AMD EPYC).", "r²SCAN single point with band energies, 3 runs (4 atoms, 288 k-points): from 7 s (bands at 12 k-points) to 14 s (bands at 162 k-points) on 4 vCPUs (AMD EPYC), summing to 31 s.", "r²SCAN+SOC single point with band energies (4 atoms, 196 k-points, with a search for the band edges over many further k-points): 10 s on 16 vCPUs (AMD EPYC).", "Together these used 5.6 vCPU-minutes."]}}